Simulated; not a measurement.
{"material": "amorphous La₂O₃", "defect": "Cr in place of La", "method": "These results are calculated by density functional theory, in the hybrid HSE06 unless a key names another functional. The film is modelled by 6 periodic cells, with no surface, which were chosen from 9 for a low energy and a wide gap. First the learned potential PET-MAD-S 1.6 quenched them from the melt at about 400 K/ps, with springs to keep hot anions from pairing. r²SCAN then aged each by keeping whichever of over 100 local disturbances lowered it, and r²SCAN+rVV10 relaxed it to zero stress. Plain r²SCAN then relaxed its atoms once more. Each site is a random La atom of a cell. The film only relaxes about the defect, and isn't melted or annealed with it, so an impurity that was there during growth may be bonded otherwise. Our plane-wave PAW DFT code relaxed each charge at fixed volume and spin, first in r²SCAN (500 eV) from distorted starts and from the neighbouring charges' structures, and then in HSE06 (450 eV) from the best of those, at Γ. Spin–orbit coupling and zero-point motion are left out. Charged cells have Kumagai and Oba's correction, and vertical levels that of Gake et al., both in our own code, with the film's dielectric constants from perturbation theory in r²SCAN, at Γ in one to three of its cells.", "known_error": "In our tests, mostly on vacancies, H and main-group guests in oxides and nitrides, a site's thermodynamic level in HSE06 moved by 0.05 eV in VASP at the same structures (root mean square), by 0.2 in a cell four times as large, and by 0.2 with 60% more starts, which moved a mean of six sites by 0.1. Most hardly moved, and a few by 1 eV or more. Those starts moved HSE06's vertical levels by 0.4 eV, and formation energies in both HSE06 and r²SCAN by 0.2, apart from two sites in Si₃N₄. Where we compared them, HSE06's gaps of such cells lay from about 1.5 eV under measured ones (SiO₂ and AlN) to about 1 over (Nb₂O₅), so whether a level near an edge is in a real film's gap isn't settled.", "check_against_measurements": "In HSE06, eleven vertical levels in amorphous oxides were 0.9 eV from measured absorption, photoemission and detrapping energies (root mean square), which misses our bar of 0.6, though an absorption also has the attraction that these leave out. The error in a change was 1.2 eV, against 2.1 for predicting none. HSE06's thermodynamic levels in two silicate glasses failed against redox potentials in melts: under 80% of pairs were in order, and changes were worse than predicting none. A melt compensates each charge and these cells don't, and the errors follow the defect's charge, by about 1 eV for each unit.", "definitions": "A level is the Fermi level at which two relaxed charges are equal in energy, whatever barrier lies between them. A vertical level keeps the atoms of its first charge, and has no attraction between electron and hole. Each method's edges are its own highest filled and lowest empty levels of the same cell with nothing added. They can be tail states, and they and the film's own traps can lie on the miscoordinated atoms that a fast quench leaves. U is the level at which a charge gains an electron less that at which it loses one. It is given only at sites where every carrier is on or beside the defect, and the spin on the Cr changes in both steps with no bond between anions made or broken, so its mean needn't be the difference of the mean levels. A carrier counts as spread if under about half of it lies in a sphere of 15 atoms' volume. So small a cell can't hold a shallow, hydrogen-like state. A state with no unpaired electron is spin-restricted. Each method has its own state of each charge, which is the lowest that it found, except that one with a spread carrier has to be 0.7 eV lower to count, and one with a carrier trapped elsewhere 0.5 eV. Charges that weren't tried can be lower, as the film itself can trap further carriers. A bond is any contact within 0.45 Å of the covalent radii's sum that no third atom bridges at over 80°. Formation energies have the Fermi level at the method's own valence edge, and exchange atoms with bcc Cr and double hcp La. They leave out what the glass itself gained, where undoing the defect shows a gain. If the Cr held all the change, its formal valence would be the charge plus 3. An atom's spin or share is that in its Voronoi cell.", "charges_tried": ["+3", "+2", "+1", "0", "−1"], "site": "6 of 6", "place_angstrom": [4.63, 0.29, 8.05], "bonds_of_the_La_that_was_there_in_r2scan": "O at 2.28, O at 2.38, O at 2.42, O at 2.53, O at 2.58, O at 2.63 Å", "the_host_cells_atoms_by_number_of_bonds_in_r2scan": {"La": {"5": 3, "6": 23, "7": 14, "8": 2}, "O": {"3": 3, "4": 44, "5": 16}}, "structure_before_relaxing_made_from_the_r2scan_host": {"lattice_angstrom": [[11.763, 0.133, 0.508], [0.148, 12.619, -0.641], [0.507, -0.644, 12.442]], "positions_angstrom": {"La1": [4.9, 6.65, 0.11], "La2": [3.25, 6.05, 3.95], "La3": [11.26, 0.66, 9.32], "La4": [10.27, 8.8, 2.62], "La5": [2.39, 3.33, 6.77], "La6": [8.41, 4.09, 10.87], "La7": [2.24, -0.14, 11.68], "La8": [8.56, 5.63, 2.0], "La9": [11.44, 1.19, 5.77], "La10": [11.15, 10.33, 11.17], "La11": [7.39, 9.09, 0.15], "La12": [10.57, 4.49, 8.13], "La13": [5.77, 4.69, 7.75], "La14": [5.37, 11.52, 13.13], "La15": [9.02, 0.75, 11.76], "La16": [5.88, 3.0, 1.33], "La17": [10.83, 2.67, 1.48], "La18": [8.22, 11.24, 5.18], "La19": [3.09, 0.0, 4.68], "La20": [10.42, 10.08, 7.62], "La21": [5.29, 2.91, 4.64], "La22": [7.67, 7.21, 9.2], "La23": [2.41, 2.78, 2.23], "La24": [2.46, 9.59, 0.31], "La25": [1.73, 9.49, 4.25], "La26": [8.2, 12.56, 1.99], "La27": [4.46, 2.84, 10.71], "La28": [0.79, 7.15, 7.1], "La29": [11.17, 6.83, 11.3], "La30": [8.42, 7.64, 5.76], "La31": [1.03, 3.37, 10.28], "La32": [7.15, 10.84, 9.11], "La33": [8.69, 2.94, 4.54], "La34": [11.38, 5.59, 4.7], "La35": [5.13, 8.79, 6.54], "La36": [3.19, 6.36, 9.71], "La37": [1.31, 6.09, 0.81], "La38": [11.7, 11.97, 2.15], "La39": [7.97, 1.79, 7.76], "La40": [2.54, 10.24, 7.99], "La41": [5.28, 9.07, 2.79], "O42": [1.47, 4.91, 2.9], "O43": [10.33, 1.34, 3.71], "O44": [7.55, 0.8, 4.77], "O45": [3.27, 7.17, 1.8], "O46": [4.41, 1.22, 3.04], "O47": [1.11, 7.24, 4.57], "O48": [9.79, 9.48, 5.41], "O49": [9.73, 9.42, 0.28], "O50": [0.74, 4.85, 6.16], "O51": [6.69, 0.79, 0.65], "O52": [1.86, 7.25, 11.5], "O53": [3.02, 7.94, 7.86], "O54": [6.02, 2.31, 9.01], "O55": [9.95, 2.95, 6.5], "O56": [3.56, 10.74, 2.41], "O57": [0.97, 1.09, 1.41], "O58": [6.95, 3.37, 6.25], "O59": [11.13, 8.57, 9.47], "O60": [6.77, 7.31, 1.73], "O61": [8.06, 9.31, 7.71], "O62": [3.36, 11.28, 6.01], "O63": [6.32, 3.8, 12.03], "O64": [1.75, 2.03, 4.67], "O65": [10.68, 6.77, 1.2], "O66": [4.11, 1.57, 6.24], "O67": [8.5, 3.43, 0.53], "O68": [10.13, 4.22, 3.13], "O69": [8.18, 4.81, 8.68], "O70": [12.67, 11.51, 9.62], "O71": [6.72, 9.39, 4.86], "O72": [3.74, 2.07, 0.28], "O73": [3.93, 10.87, 11.56], "O74": [0.88, 9.51, 6.49], "O75": [3.46, 4.86, 11.63], "O76": [0.66, 9.4, 2.09], "O77": [10.22, 12.44, 6.68], "O78": [3.91, 8.33, 4.59], "O79": [7.13, 3.88, 3.13], "O80": [4.99, 10.53, 8.24], "O81": [4.28, 4.15, 2.76], "O82": [9.38, 6.87, 3.82], "O83": [7.45, 9.13, 10.51], "O84": [1.0, 11.84, 3.81], "O85": [10.2, 6.61, 6.96], "O86": [9.74, 0.25, 0.97], "O87": [6.65, 10.83, 1.75], "O88": [8.63, 6.46, 11.32], "O89": [9.62, 11.54, 9.63], "O90": [4.85, 8.98, 0.29], "O91": [0.86, 3.81, 0.19], "O92": [3.5, 4.12, 8.79], "O93": [6.42, 6.92, 7.04], "O94": [0.72, 11.12, -0.45], "O95": [9.54, 11.03, 2.99], "O96": [9.22, 2.01, 9.71], "O97": [11.63, 1.48, 11.48], "O98": [3.16, 1.04, 9.76], "O99": [0.98, 5.73, 9.03], "O100": [10.74, 4.51, 10.67], "O101": [6.94, -0.33, 7.74], "O102": [5.66, 6.17, 9.94], "O103": [4.16, 4.63, 5.79], "O104": [12.28, 2.61, 8.56], "Cr105": [4.63, 0.29, 8.05]}}, "gap_in_hse06_ev": 4.62, "gap_in_r2scan_ev": 3.64, "levels": [{"charges": "+3/+2", "above_valence_edge_in_hse06_ev": 0.52, "below_conduction_edge_in_hse06_ev": 4.1, "above_valence_edge_in_r2scan_ev": 0.38}, {"charges": "+2/+1", "above_valence_edge_in_hse06_ev": 1.48, "below_conduction_edge_in_hse06_ev": 3.15, "above_valence_edge_in_r2scan_ev": 1.15}, {"charges": "+1/0", "above_valence_edge_in_hse06_ev": 2.29, "below_conduction_edge_in_hse06_ev": 2.34, "above_valence_edge_in_r2scan_ev": 1.98}, {"charges": "0/−1", "above_valence_edge_in_hse06_ev": 2.51, "below_conduction_edge_in_hse06_ev": 2.12, "above_valence_edge_in_r2scan_ev": 2.01}], "vertical_levels": [{"from_charge": "+3", "to_charge": "+2", "above_valence_edge_in_hse06_ev": 1.94, "below_conduction_edge_in_hse06_ev": 2.69}, {"from_charge": "+2", "to_charge": "+1", "above_valence_edge_in_hse06_ev": 2.82, "below_conduction_edge_in_hse06_ev": 1.8}, {"from_charge": "+1", "to_charge": "+2", "above_valence_edge_in_hse06_ev": 0.18, "below_conduction_edge_in_hse06_ev": 4.45}, {"from_charge": "+1", "to_charge": "0", "above_valence_edge_in_hse06_ev": 4.43, "below_conduction_edge_in_hse06_ev": 0.2}, {"from_charge": "0", "to_charge": "+1", "above_valence_edge_in_hse06_ev": 0.19, "below_conduction_edge_in_hse06_ev": 4.44}, {"from_charge": "0", "to_charge": "−1", "above_valence_edge_in_hse06_ev": 3.86, "below_conduction_edge_in_hse06_ev": 0.77}, {"from_charge": "−1", "to_charge": "0", "above_valence_edge_in_hse06_ev": 1.17, "below_conduction_edge_in_hse06_ev": 3.45}], "u_by_charge_in_hse06_ev": {"+2": 0.95, "+1": 0.81, "0": 0.22}, "gained_by_the_glass_itself_in_hse06_ev": 0.02, "gained_by_the_glass_itself_in_r2scan_ev": 0.02, "states_in_hse06": [{"charge": "+3", "unpaired_electrons": 0, "lowest_of_the_charges_tried_at_fermi_levels": "below 0.52 eV", "formation_energy_in_r2scan_ev": 0.27, "correction_included_in_hse06_ev": 0.22, "bonds_of_the_added_Cr": "O at 1.60, O at 1.63, O at 1.66, O at 1.66 Å", "other_minima": [{"uncorrected_energy_over_this_in_hse06_ev": 0.01, "unpaired_electrons": 2, "carriers": "some trapped elsewhere in the film"}], "unpaired_electrons_tried_in_either_method": [0, 2], "starts": {"HSE06": 3, "r²SCAN": 17}, "largest_force_ev_per_angstrom": 0.013, "relaxed_positions_of_atoms_that_moved_over_0.15_angstrom": {"La6": [8.27, 4.09, 10.75], "La9": [11.51, 1.18, 5.9], "La18": [8.37, 11.16, 5.09], "La19": [3.14, 0.0, 4.52], "La23": [2.47, 2.87, 2.02], "La27": [4.6, 2.93, 10.66], "La31": [0.86, 3.42, 10.37], "La32": [6.98, 10.79, 9.11], "La35": [5.2, 8.62, 6.46], "La40": [2.67, 10.15, 8.16], "O43": [10.47, 1.34, 3.88], "O54": [6.46, 2.83, 9.27], "O55": [9.9, 2.82, 6.63], "O62": [3.92, 11.51, 6.15], "O64": [1.95, 1.91, 4.99], "O66": [4.39, 1.38, 6.6], "O69": [8.28, 4.99, 8.61], "O70": [12.87, 11.59, 9.72], "O72": [3.6, 2.06, 0.06], "O74": [1.06, 9.63, 6.53], "O77": [10.07, 12.4, 6.71], "O79": [7.08, 3.71, 3.21], "O80": [5.06, 10.07, 8.24], "O98": [3.96, 0.38, 9.0], "O101": [6.24, -0.2, 7.67], "O104": [12.37, 2.55, 8.69], "Cr105": [4.61, 0.09, 7.57]}}, {"charge": "+2", "unpaired_electrons": 1, "carriers": "on or beside the defect", "lowest_of_the_charges_tried_at_fermi_levels": "above 0.52 eV and below 1.48 eV", "formation_energy_in_r2scan_ev": 0.65, "correction_included_in_hse06_ev": -0.04, "bonds_of_the_added_Cr": "O at 1.61, O at 1.82, O at 1.82, O at 1.83, O at 1.97 Å", "atoms_with_most_spin": [{"atom": "Cr105", "spin": 1.04}, {"atom": "O98", "spin": -0.1, "from_the_added_atom_angstrom": 1.6, "bonds": "Cr at 1.61, La at 3.13, La at 3.18 Å"}], "other_minima": [{"uncorrected_energy_over_this_in_hse06_ev": 0.09, "unpaired_electrons": 1}, {"uncorrected_energy_over_this_in_hse06_ev": 0.21, "unpaired_electrons": 1}], "unpaired_electrons_tried_in_either_method": [1], "starts": {"HSE06": 4, "r²SCAN": 15}, "largest_force_ev_per_angstrom": 0.017, "relaxed_positions_of_atoms_that_moved_over_0.15_angstrom": {"La2": [3.34, 5.91, 3.94], "La3": [11.12, 0.69, 9.38], "La6": [8.21, 4.08, 10.67], "La8": [8.75, 5.78, 1.74], "La9": [11.43, 1.09, 5.89], "La19": [3.09, -0.15, 4.67], "La21": [5.24, 2.6, 4.72], "La25": [1.74, 9.36, 4.16], "La26": [8.09, 12.7, 2.14], "La27": [4.57, 2.95, 10.61], "La31": [0.82, 3.44, 10.39], "La39": [7.79, 1.74, 7.71], "O43": [10.48, 1.46, 3.83], "O44": [7.92, 0.7, 5.19], "O46": [4.22, 1.06, 2.95], "O54": [6.39, 2.98, 9.18], "O55": [9.89, 2.78, 6.67], "O56": [3.5, 10.6, 2.47], "O62": [3.69, 11.21, 6.1], "O64": [1.89, 1.82, 5.05], "O66": [4.64, 0.86, 6.36], "O67": [8.38, 3.56, 0.54], "O68": [9.99, 4.3, 3.12], "O69": [8.31, 5.11, 8.58], "O72": [3.57, 2.1, 0.08], "O74": [1.04, 9.51, 6.49], "O77": [10.21, 12.28, 6.79], "O79": [7.04, 2.46, 3.18], "O80": [5.07, 10.57, 8.03], "O81": [4.43, 3.99, 2.84], "O83": [7.32, 9.24, 10.52], "O85": [10.38, 6.58, 6.8], "O86": [9.67, 0.34, 1.14], "O96": [9.08, 1.92, 9.72], "O98": [3.91, 0.41, 8.9], "O100": [10.6, 4.55, 10.61], "O101": [6.5, -0.29, 7.77], "O103": [4.16, 4.45, 5.8], "O104": [12.31, 2.58, 8.74], "Cr105": [4.68, -0.35, 7.71]}}, {"charge": "+1", "unpaired_electrons": 2, "carriers": "on or beside the defect", "lowest_of_the_charges_tried_at_fermi_levels": "above 1.48 eV and below 2.29 eV", "formation_energy_in_r2scan_ev": 1.81, "correction_included_in_hse06_ev": -0.07, "bonds_of_the_added_Cr": "O at 1.72, O at 1.79, O at 1.80, O at 1.82 Å", "atoms_with_most_spin": [{"atom": "Cr105", "spin": 1.83}], "other_minima": [{"uncorrected_energy_over_this_in_hse06_ev": 0.13, "unpaired_electrons": 2}], "unpaired_electrons_tried_in_either_method": [0, 2], "starts": {"HSE06": 2, "r²SCAN": 21}, "largest_force_ev_per_angstrom": 0.012, "relaxed_positions_of_atoms_that_moved_over_0.15_angstrom": {"La6": [8.21, 4.05, 10.66], "La8": [8.75, 5.8, 1.71], "La9": [11.16, 0.93, 5.79], "La14": [5.4, 11.45, 13.3], "La18": [8.22, 11.08, 5.22], "La19": [2.92, -0.07, 4.77], "La21": [5.19, 2.71, 4.67], "La22": [7.54, 7.31, 9.25], "La23": [2.45, 2.81, 2.0], "La25": [1.7, 9.36, 4.15], "La26": [8.2, 12.73, 2.16], "La27": [4.56, 2.89, 10.56], "La29": [11.05, 6.88, 11.2], "La31": [0.82, 3.49, 10.41], "La32": [6.83, 10.85, 9.14], "La39": [7.84, 1.69, 7.7], "O44": [8.02, 0.69, 5.29], "O46": [4.06, 1.13, 3.1], "O54": [6.4, 2.94, 9.16], "O55": [9.88, 2.8, 6.64], "O56": [3.52, 10.66, 2.53], "O61": [8.02, 9.48, 7.66], "O62": [3.72, 11.41, 6.24], "O64": [1.54, 1.72, 5.2], "O66": [4.22, 1.36, 6.49], "O67": [8.34, 3.51, 0.53], "O68": [9.97, 4.3, 3.09], "O69": [8.3, 5.12, 8.61], "O70": [12.83, 11.6, 9.7], "O72": [3.66, 2.13, 0.12], "O77": [10.11, 12.3, 6.83], "O79": [7.02, 2.41, 3.2], "O80": [4.98, 9.96, 8.41], "O81": [4.45, 4.05, 2.79], "O83": [7.49, 9.27, 10.56], "O85": [10.31, 6.53, 6.76], "O87": [6.66, 10.92, 1.93], "O89": [9.78, 11.59, 9.73], "O91": [0.76, 3.86, 0.3], "O98": [3.83, 0.47, 9.26], "O100": [10.58, 4.57, 10.65], "O101": [6.29, -0.23, 7.8], "O104": [12.3, 2.67, 8.82], "Cr105": [4.52, 0.1, 7.72]}}, {"charge": "0", "unpaired_electrons": 3, "carriers": "on or beside the defect", "lowest_of_the_charges_tried_at_fermi_levels": "above 2.29 eV and below 2.51 eV", "formation_energy_in_r2scan_ev": 3.78, "bonds_of_the_added_Cr": "O at 1.83, O at 1.85, O at 1.92, O at 2.00 Å", "atoms_with_most_spin": [{"atom": "Cr105", "spin": 2.83}], "other_minima": [{"uncorrected_energy_over_this_in_hse06_ev": 0.19, "unpaired_electrons": 3}, {"uncorrected_energy_over_this_in_hse06_ev": 0.42, "unpaired_electrons": 3}], "unpaired_electrons_tried_in_either_method": [1, 3], "starts": {"HSE06": 3, "r²SCAN": 17}, "largest_force_ev_per_angstrom": 0.009, "relaxed_positions_of_atoms_that_moved_over_0.15_angstrom": {"La2": [3.32, 5.9, 3.95], "La6": [8.23, 4.06, 10.67], "La8": [8.72, 5.8, 1.73], "La9": [11.48, 1.22, 5.95], "La18": [8.38, 11.18, 5.21], "La19": [3.06, -0.16, 4.67], "La21": [5.23, 2.6, 4.72], "La26": [8.01, 12.7, 2.12], "La38": [11.6, 12.07, 2.25], "O43": [10.49, 1.51, 3.89], "O44": [7.84, 0.69, 5.13], "O45": [3.35, 6.99, 1.8], "O46": [4.25, 1.01, 3.03], "O48": [9.96, 9.44, 5.44], "O51": [6.59, 0.73, 0.55], "O54": [6.38, 2.9, 9.16], "O55": [9.83, 2.83, 6.63], "O56": [3.45, 10.61, 2.46], "O62": [3.7, 11.0, 5.92], "O64": [1.94, 1.94, 4.87], "O66": [4.39, 1.0, 6.44], "O67": [8.43, 3.59, 0.53], "O68": [9.95, 4.34, 3.14], "O69": [8.29, 5.08, 8.58], "O77": [10.27, 12.33, 6.79], "O78": [3.96, 8.19, 4.55], "O79": [7.01, 2.47, 3.14], "O80": [5.03, 10.67, 8.09], "O81": [4.4, 3.97, 2.88], "O82": [9.41, 7.0, 3.72], "O83": [7.31, 9.23, 10.51], "O85": [10.38, 6.57, 6.78], "O86": [9.62, 0.35, 1.19], "O91": [0.65, 3.92, 0.24], "O92": [3.66, 4.21, 8.71], "O94": [0.62, 11.19, -0.34], "O96": [9.1, 1.91, 9.72], "O97": [11.46, 1.44, 11.62], "O98": [2.58, 1.63, 10.11], "O100": [10.61, 4.54, 10.53], "O101": [6.71, -0.38, 7.69], "O103": [4.18, 4.46, 5.78], "O104": [12.18, 2.53, 8.45], "Cr105": [4.9, -0.5, 7.36]}}, {"charge": "−1", "unpaired_electrons": 4, "carriers": "on or beside the defect", "lowest_of_the_charges_tried_at_fermi_levels": "above 2.51 eV", "formation_energy_in_r2scan_ev": 5.79, "correction_included_in_hse06_ev": 0.17, "bonds_of_the_added_Cr": "O at 2.00, O at 2.01, O at 2.02, O at 2.05 Å", "atoms_with_most_spin": [{"atom": "Cr105", "spin": 3.68}], "unpaired_electrons_tried_in_either_method": [0, 2, 4], "starts": {"HSE06": 1, "r²SCAN": 19}, "largest_force_ev_per_angstrom": 0.031, "relaxed_positions_of_atoms_that_moved_over_0.15_angstrom": {"La2": [3.31, 5.9, 3.94], "La6": [8.23, 4.06, 10.67], "La8": [8.73, 5.81, 1.73], "La9": [11.47, 1.21, 5.93], "La21": [5.25, 2.59, 4.72], "La26": [8.04, 12.7, 2.12], "La38": [11.61, 12.07, 2.24], "La39": [7.81, 1.75, 7.72], "O43": [10.47, 1.5, 3.85], "O44": [7.87, 0.71, 5.14], "O45": [3.34, 7.0, 1.78], "O46": [4.25, 1.04, 3.0], "O51": [6.59, 0.74, 0.54], "O54": [6.38, 2.94, 9.17], "O55": [9.86, 2.84, 6.61], "O56": [3.48, 10.62, 2.45], "O62": [3.46, 10.96, 5.91], "O64": [1.9, 1.96, 4.84], "O66": [4.43, 1.04, 6.28], "O67": [8.43, 3.59, 0.52], "O68": [9.95, 4.35, 3.13], "O69": [8.3, 5.09, 8.59], "O77": [10.32, 12.33, 6.79], "O78": [3.95, 8.18, 4.51], "O79": [7.04, 2.46, 3.11], "O80": [5.06, 10.51, 8.03], "O81": [4.4, 3.99, 2.85], "O82": [9.41, 6.99, 3.72], "O85": [10.38, 6.56, 6.76], "O86": [9.62, 0.34, 1.16], "O91": [0.64, 3.93, 0.23], "O92": [3.64, 4.2, 8.7], "O94": [0.64, 11.18, -0.35], "O97": [11.46, 1.45, 11.62], "O98": [2.58, 1.63, 10.11], "O100": [10.61, 4.54, 10.53], "O103": [4.17, 4.47, 5.78], "Cr105": [4.89, -0.6, 7.33]}}]}